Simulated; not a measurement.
{"formula": "CrMoTe4", "space_group": "P1", "property": "relaxed structure and formation energy", "method": {"name": "r²SCAN+rVV10", "program": "dft", "known_error": "On layered crystals in our tests, it missed measured formation enthalpies by 0.08 eV per atom and volumes by 1.9% on average. Its competing phases and elements may have used any of our builds. Put on one zero, their energies agreed within 0.13 meV per atom in nine of ten, but about one magnetic run in fifty ended in another state."}, "notes": ["A learned potential took the relaxation's first steps, and DFT finished it. No distortion of lower symmetry was looked for, except any that an order of spins or orbitals brings, so the crystal may be unstable against one.", "The values with spin–orbit coupling rest on a further run, with no atom moved and the spins started along c. All the others leave it out.", "The hull is built from a list of measured and predicted phases of these elements, in the same method. Most of those were relaxed by a learned potential and then loosely by DFT, which in a few left the potential's cell as it was.", "In our tests the cohesive energies of 22 transition metals missed by 0.4 eV per atom on average, and a compound carries its elements' errors in proportion.", "The states at the Fermi level are averaged over about 0.1 eV.", "A label such as Cr1 counts that element's sites, in the structure's order.", "The formation energy is relative to antiferromagnetic bcc Cr, bcc Mo and trigonal Te.", "r²SCAN+rVV10 can give a metal moments that are too large, or that the real one lacks, and can choose the wrong order."], "caution": "Some of these results are doubtful; see the notes after them.", "structure": {"cell": {"a": 7.54, "b": 9.137, "c": 9.824, "alpha": 77.99, "beta": 83.17, "gamma": 71.49}, "sites": [["Cr", "1a", 0, 0, 0], ["Cr", "1a", 0.2376, 0.7572, 0.7592], ["Cr", "1a", 0.4896, 0.495, 0.5042], ["Cr", "1a", 0.7379, 0.2539, 0.2549], ["Mo", "1a", 0.1401, 0.8368, 0.4035], ["Mo", "1a", 0.3828, 0.587, 0.1732], ["Mo", "1a", 0.6155, 0.3683, 0.9328], ["Mo", "1a", 0.9162, 0.0606, 0.6452], ["Te", "1a", 0.0597, 0.1587, 0.3928], ["Te", "1a", 0.066, 0.6914, 0.0129], ["Te", "1a", 0.1603, 0.5328, 0.3994], ["Te", "1a", 0.2134, 0.0581, 0.7641], ["Te", "1a", 0.3101, 0.4509, 0.7595], ["Te", "1a", 0.3139, 0.9095, 0.1498], ["Te", "1a", 0.4063, 0.289, 0.1514], ["Te", "1a", 0.4641, 0.79, 0.5275], ["Te", "1a", 0.5506, 0.6773, 0.9055], ["Te", "1a", 0.5753, 0.1818, 0.5075], ["Te", "1a", 0.6759, 0.0649, 0.88], ["Te", "1a", 0.7087, 0.5525, 0.2739], ["Te", "1a", 0.7909, 0.3874, 0.6619], ["Te", "1a", 0.8161, 0.9441, 0.2495], ["Te", "1a", 0.9175, 0.7748, 0.6434], ["Te", "1a", 0.9588, 0.3025, 0.0224]], "relaxed_in": "r²SCAN+rVV10", "before_relaxation": {"source": "a calculated one from the Alexandria database", "space_group": "Cm", "cell": {"a": 14.424, "b": 3.562, "c": 6.368, "beta": 110.38}, "sites": [["Cr", "2a", 0, 0, 0], ["Mo", "2a", 0.4859, 0, 0.6211], ["Te", "2a", 0.0947, 0, 0.4556], ["Te", "2a", 0.3954, 0, 0.1491], ["Te", "2a", 0.6374, 0, 0.009], ["Te", "2a", 0.8456, 0, 0.6255]]}}, "values": {"formation_energy_eV_per_atom": -0.241, "energy_above_hull_meV_per_atom": 103, "cohesive_energy_eV_per_atom": 3.54, "band_gap_eV": 0.0, "states_at_fermi_level_per_eV_per_atom": 0.36, "unenhanced_sommerfeld_coefficient_mJ_per_K2_per_mol_of_atoms": 0.86, "density_g_per_cm3": 6.98, "volume_Å3_per_atom": 26.11, "magnetic_order": "ferrimagnetic", "kind_of_order_is_decided_in_this_method": true, "net_moment_μB_per_formula_unit": 0.1, "formation_energy_with_spin_orbit_eV_per_atom": -0.239, "band_gap_with_spin_orbit_eV": 0.0, "states_at_fermi_level_with_spin_orbit_per_eV_per_atom": 0.38, "dimensions_of_bonding": 2, "is_polar": true, "nearest_neighbours_Å": {"Mo–Te": 2.61, "Cr–Te": 2.68}, "neighbours": {"Cr1": "6 Te at 2.68 to 2.74 Å [CrTe₆ octahedron, angles 83 to 99°]", "Cr2, Cr3 and Cr4": "6 Te at 2.68 to 2.73 Å and 1 Mo at 3.15 to 3.31 Å [CrTe₆ octahedron, angles 80 to 105°]", "Mo1": "6 Te at 2.73 to 2.82 Å [MoTe₆ octahedron, angles 80 to 100°]", "Mo2": "6 Te at 2.66 to 2.86 Å, 2 Cr at 3.31 and 3.38 Å and 1 Mo at 3.38 Å [MoTe₆ octahedron, angles 76 to 104°]", "Mo3": "6 Te at 2.63 to 2.84 Å, 1 Cr at 3.27 Å and 1 Mo at 3.38 Å [MoTe₆ octahedron, angles 77 to 106°]", "Mo4": "6 Te at 2.61 to 2.87 Å and 1 Cr at 3.15 Å [MoTe₆ octahedron, angles 75 to 111°]", "Te1, Te3, Te6, Te7, Te9, Te13 and Te15": "2 Mo at 2.61 to 2.87 Å and 1 Cr at 2.69 to 2.74 Å", "Te2, Te4, Te5, Te8, Te10, Te12, Te14 and Te16": "2 Cr at 2.68 to 2.73 Å and 1 Mo at 2.64 to 2.84 Å", "Te11": "1 Cr at 2.68 Å and 2 Mo at 2.76 and 2.81 Å"}, "shortest_distances_of_other_pairs_Å": {"Cr–Cr": 3.52}, "lowest_mixture_of_other_formulas": [{"formula": "MoTe2", "space_group": "P6_3/mmc", "share_of_atoms": 0.5, "formation_energy_eV_per_atom": -0.306, "structure_is_from": "the Materials Project"}, {"formula": "Cr5Te8", "space_group": "C2/m", "share_of_atoms": 0.433, "formation_energy_eV_per_atom": -0.442, "structure_is_from": "the Materials Project"}, {"formula": "Te", "share_of_atoms": 0.067}], "energy_above_that_mixture_meV_per_atom": 103}, "notes_on_the_results": {"notes": ["The crystal's relaxation began in space group Cm with 6 atoms in the primitive cell, and didn't keep that symmetry.", "Through its 6 Te, each Cr shares edges with 2 Cr and 4 Mo. Through its 6 Te, each Mo shares edges with 4 Cr and 2 Mo.", "The strongest bonds, judged by their lengths, form layers, and the shortest contact between those is Te–Te at 3.63 Å.", "Another structure of this formula, one built by analogy in space group P-6m2, lies 26 meV per atom below the crystal. That structure has a formation energy of −0.267 eV per atom and 25.9 Å³ per atom, and is listed with 6 atoms in its primitive cell. On its own mesh of k-points, that structure's gap is zero in r²SCAN+rVV10 (a full calculation may find another magnetic order, and a gap that differs by about 1 eV)."]}, "run_times": {"relaxation_and_ground_state": ["The learned potential PET-OMat, first guess at the structure, which DFT may not use (6 atoms): 11 s on 4 vCPUs (AMD EPYC).", "r²SCAN+rVV10 single point (6 atoms, 60 k-points, spin-polarised): 55 s on 4 vCPUs (AMD EPYC).", "r²SCAN+rVV10 single point (6 atoms, 240 k-points, spin-polarised, light settings): 20 s on 16 vCPUs (AMD EPYC).", "r²SCAN+rVV10 relaxation, 11 runs (spin-polarised): from 31 s (6 atoms, 240 k-points, 7 steps) to 17 min (24 atoms, 80 k-points, 18 steps) on 16 vCPUs (AMD EPYC), summing to 30 min.", "r²SCAN+rVV10 single point, 4 runs (6 atoms): from 12 s (240 k-points, light settings) to 18 s (192 k-points, spin-polarised, light settings) on 4 vCPUs (AMD EPYC), summing to 61 s.", "r²SCAN+rVV10 single point, 21 runs (spin-polarised, light settings): from 7 s (6 atoms, 240 k-points) to 4.1 min (24 atoms, 60 k-points) on 16 vCPUs (AMD EPYC), summing to 11 min.", "r²SCAN+rVV10 single point with band energies (24 atoms, 192 k-points, bands at 214 k-points, spin-polarised): 6.3 min on 16 vCPUs (AMD EPYC).", "r²SCAN+rVV10 single point with density of states (24 atoms, 36 k-points, 288-point k-mesh for the density of states, spin-polarised): 2.7 min on 16 vCPUs (AMD EPYC).", "r²SCAN+rVV10+SOC single point with density of states (24 atoms, 36 k-points, 288-point k-mesh for the density of states): 10 min on 16 vCPUs (AMD EPYC).", "Together these used 16 vCPU-hours."]}}